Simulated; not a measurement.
{"pair": "Cu–Ge", "atomic_numbers": [29, 32], "series": ["Short-range repulsion between Cu and another atom", "Short-range repulsion between Ge and another atom"], "about": "The energy of two neutral atoms as they're pushed together, over that of the separate atoms in the same method. It sets how an ion scatters and slows in plasma etching, sputtering and implantation. Each value is that of the lowest electronic state found with the nuclei at rest. A real collision can be too fast to stay in that state, and can eject electrons, and in a solid the neighbours change the last few eV.", "method": "All-electron calculations in PySCF, spin-unrestricted, with scalar relativity (spin-free X2C), Gaussian nuclei, density fitting and no spin–orbit coupling. The basis is Dyall's uncontracted all-electron triple-zeta one, to which we added even-tempered diffuse functions, and d and f functions in its gaps. It has no counterpoise correction. Of the functionals, r²SCAN is the main one, and only ωB97M-V has a term for dispersion.", "search": "At each distance r²SCAN searched the spins and the numbers of filled σ, π, δ and φ orbitals, in the like double-zeta basis, with real orbitals and the symmetry C2v. It moved one electron at a time, tried the neighbouring distances' configurations and orbitals, and tried opposite spins on the two atoms. The other methods ranked up to twelve of its configurations within 2 eV of its lowest, in that basis. Its own lowest few and each of theirs were then run in the triple-zeta basis, where each method gives its lowest. They all start from r²SCAN's orbitals, so they can miss a state that it puts higher or lacks, as where Hartree–Fock would part the two spins further, or slide into another of the same symmetry. No solution's stability was tested, so one may be a saddle point, and too high. For each free atom, up to eight within 2 eV were run in every method. A d-block atom was also run from every high-spin filling of its s and d orbitals, and of their hybrids. Under about 100 eV, Hartree–Fock then made a like search of its own for the pair, and gives the lower of its two results. MP2 and CCSD(T) weren't run on that search's states.", "correlated_methods": "CCSD(T) is unrestricted MP2 in the triple-zeta basis, plus the difference between CCSD(T) and MP2 in the double-zeta one, without its highest empty orbitals. For the pair it's the lowest over the configurations that are lowest in r²SCAN, ωB97M-V or MP2. A run with an amplitude over 0.6 has broken down, and isn't counted, for the pair or for an atom. CCSD(T) also needs the same Hartree–Fock determinant in both bases. So under 100 eV it isn't given where a jump in the difference between their MP2 correlation energies suggests otherwise, as at about 0.2% of points. MP2 and CCSD(T) correlate the outer 31 of the 61 electrons, and are given only at distances where a gap still lies between those and the rest. In MP2 tests of four heavy pairs that freeze shallow shells, that raised the repulsion by up to 4% at 20 to 110 eV, and by up to 16% at a few eV.", "formulas": "ZBL, Kr–C and Molière aren't calculations of this pair. They're the general screened Coulomb formulas that simulators of sputtering and implantation use, with the last two on Firsov's screening length, as in SDTrimSP's manual (Mutzke et al., report IPP 2019-02).", "numerical_checks": "A sample of 89 pairs was searched again, about twice as widely. Atoms with open d shells are the hardest to search, and there is one such atom in 39 of those pairs, and two in 14. Of the sample's 1845 distances, the second search was over 0.05 eV lower at 5 (at worst by 0.08 eV, for Mg–La at 2.2 Å, or 4% of its energy of 2.11 eV), and the first at 4 (at worst by 0.12 eV, for Br–Zr at 2 Å, or 7.1% of its energy of -1.67 eV). At 24 test geometries of 12 pairs, a much finer grid, exact integrals on the same density, and dropping fewer nearly dependent functions each moved r²SCAN's repulsion by at most 0.004 eV, and at most 0.7%.", "lab_check": "This sort of pair hasn't been checked against measurements, which we have only for pairs of noble gases. Pairs of noble gases missed our check against 26 curves of 14 pairs, which were fitted to the scattering of fast beams between 1954 and 1974, and mostly come from one review (Leonas, Sov. Phys. Usp. 15, 266 (1973)). At the middles of those curves, from 0.4 to 78 eV, r²SCAN's closest approach is off by a mean 5.4% (the mark was 5%, the signed mean is +3.7% and the worst 13%), CCSD(T)'s by 5.4% and the ZBL formula's by 9.7%. In its changes between pairs, of a mean 0.61 Å, r²SCAN is off by 21% (the mark was a third), with the right sign in 219 of the 222 over 0.1 Å.", "free_atoms_in_r²SCAN": {"Cu": {"spin": 1, "highest_filled_level_eV": -4.91}, "Ge": {"spin": 2, "highest_filled_level_eV": -4.69}}, "energies_eV": [{"distance_Å": 0.25, "r²SCAN": 9544.0, "LDA": 9524.3, "PBE0": 9539.2, "ωB97M-V": 9544.0, "Hartree–Fock": 9547.3, "MP2": 9551.9, "CCSD(T)": 9549.7, "ZBL": 9774.4, "Kr–C": 9700.1, "Molière": 9686.7}, {"distance_Å": 0.3, "r²SCAN": 6258.3, "LDA": 6242.8, "PBE0": 6254.4, "ωB97M-V": 6258.7, "Hartree–Fock": 6259.3, "ZBL": 6343.8, "Kr–C": 6346.4, "Molière": 6556.3}, {"distance_Å": 0.35, "r²SCAN": 4196.0, "LDA": 4184.6, "PBE0": 4193.0, "ωB97M-V": 4196.7, "Hartree–Fock": 4195.3, "ZBL": 4297.2, "Kr–C": 4323.5, "Molière": 4644.4}, {"distance_Å": 0.4, "r²SCAN": 2834.2, "LDA": 2826.0, "PBE0": 2832.1, "ωB97M-V": 2835.0, "Hartree–Fock": 2831.7, "ZBL": 3009.7, "Kr–C": 3037.6, "Molière": 3397.6}, {"distance_Å": 0.45, "r²SCAN": 1984.9, "LDA": 1978.6, "PBE0": 1983.4, "ωB97M-V": 1985.8, "Hartree–Fock": 1982.1, "MP2": 1987.1, "CCSD(T)": 1984.5, "ZBL": 2165.4, "Kr–C": 2187.5, "Molière": 2543.9}, {"distance_Å": 0.5, "r²SCAN": 1439.7, "LDA": 1434.8, "PBE0": 1439.1, "ωB97M-V": 1441.3, "Hartree–Fock": 1438.6, "MP2": 1442.2, "CCSD(T)": 1440.2, "ZBL": 1592.6, "Kr–C": 1607.8, "Molière": 1937.7}, {"distance_Å": 0.6, "r²SCAN": 804.5, "LDA": 800.2, "PBE0": 804.8, "ωB97M-V": 806.3, "Hartree–Fock": 807.9, "MP2": 806.8, "CCSD(T)": 805.9, "ZBL": 907.3, "Kr–C": 912.7, "Molière": 1165.9}, {"distance_Å": 0.7, "r²SCAN": 465.6, "LDA": 462.5, "PBE0": 465.9, "ωB97M-V": 467.0, "Hartree–Fock": 467.5, "MP2": 467.4, "CCSD(T)": 466.5, "ZBL": 544.6, "Kr–C": 545.6, "Molière": 725.2}, {"distance_Å": 0.8, "r²SCAN": 276.9, "LDA": 274.8, "PBE0": 277.5, "ωB97M-V": 278.0, "Hartree–Fock": 278.6, "MP2": 278.6, "CCSD(T)": 277.7, "ZBL": 339.7, "Kr–C": 339.1, "Molière": 461.3}, {"distance_Å": 0.9, "r²SCAN": 165.5, "LDA": 163.5, "PBE0": 166.5, "ωB97M-V": 166.9, "Hartree–Fock": 167.8, "MP2": 167.3, "CCSD(T)": 166.4, "ZBL": 218.4, "Kr–C": 217.0, "Molière": 298.4}, {"distance_Å": 1.0, "r²SCAN": 96.73, "LDA": 95.38, "PBE0": 97.61, "ωB97M-V": 98.08, "Hartree–Fock": 98.81, "MP2": 97.05, "CCSD(T)": 97.1, "ZBL": 143.9, "Kr–C": 142.1, "Molière": 195.4}, {"distance_Å": 1.1, "r²SCAN": 57.38, "LDA": 56.32, "PBE0": 58.21, "ωB97M-V": 58.62, "Hartree–Fock": 59.36, "MP2": 57.7, "CCSD(T)": 57.77, "ZBL": 96.82, "Kr–C": 94.64, "Molière": 129.3}, {"distance_Å": 1.2, "r²SCAN": 34.44, "LDA": 33.55, "PBE0": 35.23, "ωB97M-V": 35.58, "Hartree–Fock": 36.53, "MP2": 34.75, "CCSD(T)": 34.91, "ZBL": 66.35, "Kr–C": 63.89, "Molière": 86.3}, {"distance_Å": 1.3, "r²SCAN": 20.61, "LDA": 19.83, "PBE0": 21.36, "ωB97M-V": 21.66, "Hartree–Fock": 22.85, "MP2": 20.89, "CCSD(T)": 21.14, "ZBL": 46.23, "Kr–C": 43.59, "Molière": 57.99}, {"distance_Å": 1.4, "r²SCAN": 12.06, "LDA": 11.1, "PBE0": 12.76, "ωB97M-V": 13.02, "Hartree–Fock": 14.39, "MP2": 12.29, "CCSD(T)": 12.61, "ZBL": 32.7, "Kr–C": 29.99, "Molière": 39.2}, {"distance_Å": 1.5, "r²SCAN": 6.587, "LDA": 5.533, "PBE0": 7.319, "ωB97M-V": 7.41, "Hartree–Fock": 9.033, "MP2": 6.698, "CCSD(T)": 7.07, "ZBL": 23.46, "Kr–C": 20.78, "Molière": 26.63}, {"distance_Å": 1.6, "r²SCAN": 2.978, "LDA": 1.994, "PBE0": 3.672, "ωB97M-V": 3.739, "Hartree–Fock": 5.577, "MP2": 3.072, "CCSD(T)": 3.457, "ZBL": 17.05, "Kr–C": 14.48, "Molière": 18.17}, {"distance_Å": 1.8, "r²SCAN": -0.763, "LDA": -1.619, "PBE0": -0.154, "ωB97M-V": -0.122, "Hartree–Fock": 1.857, "MP2": -0.61, "CCSD(T)": -0.31, "ZBL": 9.315, "Kr–C": 7.123, "Molière": 8.561}, {"distance_Å": 2.0, "r²SCAN": -2.138, "LDA": -2.888, "PBE0": -1.621, "ωB97M-V": -1.607, "Hartree–Fock": 0.295, "MP2": -1.878, "CCSD(T)": -1.715, "ZBL": 5.294, "Kr–C": 3.554, "Molière": 4.083}], "closest_approach": {"about": "The turning point of a head-on collision with that energy in the centre-of-mass frame, by interpolating each method's energies.", "values": [{"energy_eV": 1, "distance_Å": {"r²SCAN": 1.682, "LDA": 1.639, "PBE0": 1.717, "ωB97M-V": 1.72, "Hartree–Fock": 1.879, "MP2": 1.687, "CCSD(T)": 1.707, "ZBL": 2.657, "Kr–C": 2.373, "Molière": 2.387}, "formulas'_errors_in_%_of_r²SCAN's_distance": {"ZBL": 58.0, "Kr–C": 41.1, "Molière": 41.9}, "of_the_methods_but_Hartree–Fock": {"spread_in_%_of_r²SCAN's_distance": 4.8, "against_ZBL": "all stop the atoms closer together"}}, {"energy_eV": 3, "distance_Å": {"r²SCAN": 1.599, "LDA": 1.566, "PBE0": 1.624, "ωB97M-V": 1.627, "Hartree–Fock": 1.721, "MP2": 1.603, "CCSD(T)": 1.617, "ZBL": 2.213, "Kr–C": 2.049, "Molière": 2.084}, "formulas'_errors_in_%_of_r²SCAN's_distance": {"ZBL": 38.4, "Kr–C": 28.1, "Molière": 30.3}, "of_the_methods_but_Hartree–Fock": {"spread_in_%_of_r²SCAN's_distance": 3.8, "against_ZBL": "all stop the atoms closer together"}}, {"energy_eV": 10, "distance_Å": {"r²SCAN": 1.433, "LDA": 1.417, "PBE0": 1.445, "ωB97M-V": 1.448, "Hartree–Fock": 1.478, "MP2": 1.436, "CCSD(T)": 1.442, "ZBL": 1.776, "Kr–C": 1.704, "Molière": 1.758}, "formulas'_errors_in_%_of_r²SCAN's_distance": {"ZBL": 23.9, "Kr–C": 18.9, "Molière": 22.7}, "of_the_methods_but_Hartree–Fock": {"spread_in_%_of_r²SCAN's_distance": 2.2, "against_ZBL": "all stop the atoms closer together"}}, {"energy_eV": 30, "distance_Å": {"r²SCAN": 1.227, "LDA": 1.222, "PBE0": 1.232, "ωB97M-V": 1.234, "Hartree–Fock": 1.242, "MP2": 1.229, "CCSD(T)": 1.23, "ZBL": 1.426, "Kr–C": 1.4, "Molière": 1.469}, "formulas'_errors_in_%_of_r²SCAN's_distance": {"ZBL": 16.2, "Kr–C": 14.1, "Molière": 19.7}, "of_the_methods_but_Hartree–Fock": {"spread_in_%_of_r²SCAN's_distance": 1.0, "against_ZBL": "all stop the atoms closer together"}}, {"energy_eV": 100, "distance_Å": {"r²SCAN": 0.994, "LDA": 0.991, "PBE0": 0.995, "ωB97M-V": 0.996, "Hartree–Fock": 0.998, "MP2": 0.994, "CCSD(T)": 0.994, "ZBL": 1.092, "Kr–C": 1.086, "Molière": 1.163}, "formulas'_errors_in_%_of_r²SCAN's_distance": {"ZBL": 9.9, "Kr–C": 9.3, "Molière": 17.1}, "of_the_methods_but_Hartree–Fock": {"spread_in_%_of_r²SCAN's_distance": 0.5, "against_ZBL": "all stop the atoms closer together"}}, {"energy_eV": 300, "distance_Å": {"r²SCAN": 0.784, "LDA": 0.783, "PBE0": 0.785, "ωB97M-V": 0.785, "Hartree–Fock": 0.786, "MP2": 0.786, "CCSD(T)": 0.785, "ZBL": 0.828, "Kr–C": 0.827, "Molière": 0.899}, "formulas'_errors_in_%_of_r²SCAN's_distance": {"ZBL": 5.5, "Kr–C": 5.4, "Molière": 14.6}, "of_the_methods_but_Hartree–Fock": {"spread_in_%_of_r²SCAN's_distance": 0.3, "against_ZBL": "all stop the atoms closer together"}}, {"energy_eV": 1000, "distance_Å": {"r²SCAN": 0.562, "LDA": 0.561, "PBE0": 0.562, "ωB97M-V": 0.562, "Hartree–Fock": 0.562, "MP2": 0.562, "CCSD(T)": 0.562, "ZBL": 0.582, "Kr–C": 0.583, "Molière": 0.632}, "formulas'_errors_in_%_of_r²SCAN's_distance": {"ZBL": 3.6, "Kr–C": 3.9, "Molière": 12.5}, "of_the_methods_but_Hartree–Fock": {"spread_in_%_of_r²SCAN's_distance": 0.2, "against_ZBL": "all stop the atoms closer together"}}, {"energy_eV": 3000, "distance_Å": {"r²SCAN": 0.3925, "LDA": 0.3921, "PBE0": 0.3924, "ωB97M-V": 0.3925, "Hartree–Fock": 0.3924, "ZBL": 0.4005, "Kr–C": 0.4018, "Molière": 0.4211}, "formulas'_errors_in_%_of_r²SCAN's_distance": {"ZBL": 2.0, "Kr–C": 2.4, "Molière": 7.3}, "of_the_methods_but_Hartree–Fock": {"spread_in_%_of_r²SCAN's_distance": 0.1, "against_ZBL": "all stop the atoms closer together"}}]}, "momentum_transfer_cross_section": {"about": "The classical scattering integral of 1 − cos θ over the impact area, at that energy in the centre-of-mass frame, by our own quadrature. A calculated curve counts only where it's positive, so the pair's attraction is left out. The nuclear stopping is the energy that the moving atom loses to one at rest, integrated over the impact area, and so is that area times half its loss in a head-on collision. It's for the elements' mean masses, and leaves out electronic stopping.", "values": [{"energy_eV": 100, "area_Å²": {"r²SCAN": 3.55, "LDA": 3.54, "PBE0": 3.57, "ωB97M-V": 3.57, "Hartree–Fock": 3.57, "MP2": 3.56, "CCSD(T)": 3.56, "ZBL": 4.41, "Kr–C": 4.34, "Molière": 4.91}, "formulas'_errors_in_%_of_r²SCAN's_area": {"ZBL": 24.0, "Kr–C": 22.3, "Molière": 38.3}, "nuclear_stopping": {"Cu on Ge": {"energy_in_the_laboratory_eV": 187, "eV_Å²": {"r²SCAN": 332.0, "ZBL": 411.0}}, "Ge on Cu": {"energy_in_the_laboratory_eV": 214, "eV_Å²": {"r²SCAN": 379.0, "ZBL": 470.0}}}}, {"energy_eV": 300, "area_Å²": {"r²SCAN": 2.29, "LDA": 2.29, "PBE0": 2.3, "ωB97M-V": 2.3, "Hartree–Fock": 2.3, "MP2": 2.3, "CCSD(T)": 2.3, "ZBL": 2.61, "Kr–C": 2.6, "Molière": 3.04}, "formulas'_errors_in_%_of_r²SCAN's_area": {"ZBL": 13.5, "Kr–C": 13.4, "Molière": 32.6}, "nuclear_stopping": {"Cu on Ge": {"energy_in_the_laboratory_eV": 562, "eV_Å²": {"r²SCAN": 642.0, "ZBL": 729.0}}, "Ge on Cu": {"energy_in_the_laboratory_eV": 643, "eV_Å²": {"r²SCAN": 734.0, "ZBL": 834.0}}}}, {"energy_eV": 1000, "area_Å²": {"r²SCAN": 1.25, "LDA": 1.24, "PBE0": 1.25, "ωB97M-V": 1.25, "Hartree–Fock": 1.25, "MP2": 1.25, "CCSD(T)": 1.25, "ZBL": 1.34, "Kr–C": 1.35, "Molière": 1.6}, "formulas'_errors_in_%_of_r²SCAN's_area": {"ZBL": 7.9, "Kr–C": 8.2, "Molière": 28.3}, "nuclear_stopping": {"Cu on Ge": {"energy_in_the_laboratory_eV": 1875, "eV_Å²": {"r²SCAN": 1160.0, "ZBL": 1250.0}}, "Ge on Cu": {"energy_in_the_laboratory_eV": 2143, "eV_Å²": {"r²SCAN": 1330.0, "ZBL": 1430.0}}}}, {"energy_eV": 3000, "area_Å²": {"r²SCAN": 0.63, "LDA": 0.629, "PBE0": 0.63, "ωB97M-V": 0.631, "Hartree–Fock": 0.63, "ZBL": 0.667, "Kr–C": 0.671, "Molière": 0.766}, "formulas'_errors_in_%_of_r²SCAN's_area": {"ZBL": 5.8, "Kr–C": 6.5, "Molière": 21.6}, "nuclear_stopping": {"Cu on Ge": {"energy_in_the_laboratory_eV": 5625, "eV_Å²": {"r²SCAN": 1760.0, "ZBL": 1870.0}}, "Ge on Cu": {"energy_in_the_laboratory_eV": 6429, "eV_Å²": {"r²SCAN": 2020.0, "ZBL": 2130.0}}}}]}, "electronic_states": {"about": "In r²SCAN. The screening is the energy as a share of the bare nuclei's repulsion. The spin is the excess of electrons with one spin over those with the other, or 2S. Where S² is well over S(S + 1), the determinant mixes several spin states, and its spin needn't be the true ground state's. Other methods' spins are given where their lowest configuration's differs. A dipole is positive if the second atom's end is. The next configuration's energy is over the lowest's, and is given only where one that was run lies within 1 eV. It has to differ in its numbers of σ, π, δ or φ electrons, or of doubly filled orbitals.", "values": [{"distance_Å": 0.25, "screening": 0.179, "electrons": "25 σ, 24 π, 12 δ", "spin": 1, "S²": 0.75, "highest_filled_level_eV": -6.65, "dipole_D": -1.1, "next_configuration_eV": 0.93, "starts_tried": 8}, {"distance_Å": 0.3, "screening": 0.14, "electrons": "26 σ, 24 π, 11 δ", "spin": 1, "S²": 0.75, "highest_filled_level_eV": -6.74, "dipole_D": 0.27, "next_configuration_eV": 0.94, "starts_tried": 10}, {"distance_Å": 0.35, "screening": 0.11, "electrons": "27 σ, 24 π, 10 δ", "spin": 3, "S²": 3.75, "highest_filled_level_eV": -4.0, "dipole_D": 0.01, "next_configuration_eV": 0.92, "starts_tried": 18}, {"distance_Å": 0.4, "screening": 0.0848, "electrons": "27 σ, 24 π, 10 δ", "spin": 3, "S²": 3.75, "highest_filled_level_eV": -3.03, "dipole_D": 0.08, "spin_in_other_methods": {"ωB97M-V": 1}, "next_configuration_eV": 0.2, "starts_tried": 21}, {"distance_Å": 0.45, "screening": 0.0668, "electrons": "28 σ, 24 π, 9 δ", "spin": 1, "S²": 0.75, "highest_filled_level_eV": -3.3, "dipole_D": 0.89, "next_configuration_eV": 0.28, "starts_tried": 22}, {"distance_Å": 0.5, "screening": 0.0539, "electrons": "27 σ, 26 π, 8 δ", "spin": 3, "S²": 3.75, "highest_filled_level_eV": -3.34, "dipole_D": 2.33, "starts_tried": 19}, {"distance_Å": 0.6, "screening": 0.0361, "electrons": "26 σ, 27 π, 8 δ", "spin": 1, "S²": 0.75, "highest_filled_level_eV": -5.1, "dipole_D": 1.27, "starts_tried": 8}, {"distance_Å": 0.7, "screening": 0.0244, "electrons": "25 σ, 28 π, 8 δ", "spin": 1, "S²": 0.76, "highest_filled_level_eV": -6.87, "dipole_D": 0.25, "starts_tried": 7}, {"distance_Å": 0.8, "screening": 0.0166, "electrons": "25 σ, 28 π, 8 δ", "spin": 1, "S²": 0.76, "highest_filled_level_eV": -6.95, "dipole_D": -0.36, "next_configuration_eV": 0.93, "starts_tried": 7}, {"distance_Å": 0.9, "screening": 0.0111, "electrons": "26 σ, 27 π, 8 δ", "spin": 1, "S²": 0.99, "highest_filled_level_eV": -5.18, "dipole_D": -0.91, "next_configuration_eV": 0.32, "starts_tried": 12}, {"distance_Å": 1.0, "screening": 0.00724, "electrons": "27 σ, 26 π, 8 δ", "spin": 3, "S²": 3.76, "highest_filled_level_eV": -5.37, "dipole_D": 0.67, "next_configuration_eV": 0.94, "starts_tried": 12}, {"distance_Å": 1.1, "screening": 0.00472, "electrons": "27 σ, 26 π, 8 δ", "spin": 3, "S²": 3.76, "highest_filled_level_eV": -5.64, "dipole_D": 0.43, "starts_tried": 11}, {"distance_Å": 1.2, "screening": 0.00309, "electrons": "27 σ, 26 π, 8 δ", "spin": 3, "S²": 3.76, "highest_filled_level_eV": -5.35, "dipole_D": 0.11, "next_configuration_eV": 0.95, "starts_tried": 11}, {"distance_Å": 1.3, "screening": 0.00201, "electrons": "27 σ, 26 π, 8 δ", "spin": 3, "S²": 3.76, "highest_filled_level_eV": -5.14, "dipole_D": -0.23, "next_configuration_eV": 0.51, "starts_tried": 12}, {"distance_Å": 1.4, "screening": 0.00126, "electrons": "27 σ, 26 π, 8 δ", "spin": 3, "S²": 3.76, "highest_filled_level_eV": -4.98, "dipole_D": -0.56, "spin_in_other_methods": {"LDA": 1}, "next_configuration_eV": 0.18, "starts_tried": 13}, {"distance_Å": 1.5, "screening": 0.000739, "electrons": "28 σ, 25 π, 8 δ", "spin": 1, "S²": 0.76, "highest_filled_level_eV": -4.77, "dipole_D": -0.46, "spin_in_other_methods": {"Hartree–Fock": 3}, "next_configuration_eV": 0.09, "starts_tried": 12}, {"distance_Å": 1.6, "screening": 0.000357, "electrons": "28 σ, 25 π, 8 δ", "spin": 1, "S²": 0.76, "highest_filled_level_eV": -4.65, "dipole_D": -0.69, "spin_in_other_methods": {"Hartree–Fock": 3}, "next_configuration_eV": 0.3, "starts_tried": 16}, {"distance_Å": 1.8, "screening": -0.000103, "electrons": "28 σ, 25 π, 8 δ", "spin": 1, "S²": 0.76, "highest_filled_level_eV": -4.5, "dipole_D": -0.97, "spin_in_other_methods": {"Hartree–Fock": 3}, "next_configuration_eV": 0.6, "starts_tried": 14}, {"distance_Å": 2.0, "screening": -0.00032, "electrons": "28 σ, 25 π, 8 δ", "spin": 1, "S²": 0.76, "highest_filled_level_eV": -4.41, "dipole_D": -1.04, "spin_in_other_methods": {"Hartree–Fock": 3}, "next_configuration_eV": 0.77, "starts_tried": 14}]}, "convergence_with_the_basis": [{"distance_Å": 0.4, "r²SCAN_eV": {"double_zeta": 2883.1, "triple_zeta": 2834.2, "quadruple_zeta": 2830.2}, "triple_over_quadruple_in_%": 0.1}, {"distance_Å": 0.8, "r²SCAN_eV": {"double_zeta": 279.6, "triple_zeta": 276.9, "quadruple_zeta": 276.6}, "triple_over_quadruple_in_%": 0.1}, {"distance_Å": 1.2, "r²SCAN_eV": {"double_zeta": 34.71, "triple_zeta": 34.44, "quadruple_zeta": 34.35}, "triple_over_quadruple_in_%": 0.3}, {"distance_Å": 1.6, "r²SCAN_eV": {"double_zeta": 3.064, "triple_zeta": 2.978, "quadruple_zeta": 2.955}, "triple_over_quadruple_in_%": 0.8}], "against_VASP": {"about": "How close VASP's PAW files can come. These are other runs than those above: r²SCAN without spin and with Fermi smearing of 0.3 eV, for the pair and its atoms, so that both codes treat spin and occupations alike. The values are free energies. VASP had its PBE-made files, a cubic box of 11 Å and the stated cutoff. Its error is against PySCF with all electrons, and includes those of its frozen cores, its overlapping spheres, its cutoff and its box, and that of PySCF's basis. The box's reached 3.5% in tests with Cs, at 3 eV. VASP's error is given as a percentage only where the all-electron repulsion is over 3 eV. A null is a run that didn't converge or finish, as VASP's may not where its spheres overlap far.", "values": [{"distance_Å": 0.9, "all_electrons_eV": 165.2, "VASP_eV": {"Cu and Ge at 400 eV": 69.2, "Cu_pv and Ge_d at 400 eV": 118.7, "Cu_sv_GW and Ge_sv_GW at 900 eV": 245.2}, "error_in_%": {"Cu and Ge at 400 eV": -58.1, "Cu_pv and Ge_d at 400 eV": -28.2, "Cu_sv_GW and Ge_sv_GW at 900 eV": 48.4}}, {"distance_Å": 1.0, "all_electrons_eV": 97.08, "VASP_eV": {"Cu and Ge at 400 eV": 43.22, "Cu_pv and Ge_d at 400 eV": 63.82, "Cu_sv_GW and Ge_sv_GW at 900 eV": 130.0}, "error_in_%": {"Cu and Ge at 400 eV": -55.5, "Cu_pv and Ge_d at 400 eV": -34.3, "Cu_sv_GW and Ge_sv_GW at 900 eV": 33.9}}, {"distance_Å": 1.1, "all_electrons_eV": 57.83, "VASP_eV": {"Cu and Ge at 400 eV": 28.62, "Cu_pv and Ge_d at 400 eV": 37.91, "Cu_sv_GW and Ge_sv_GW at 900 eV": 70.09}, "error_in_%": {"Cu and Ge at 400 eV": -50.5, "Cu_pv and Ge_d at 400 eV": -34.4, "Cu_sv_GW and Ge_sv_GW at 900 eV": 21.2}}, {"distance_Å": 1.2, "all_electrons_eV": 34.76, "VASP_eV": {"Cu and Ge at 400 eV": 19.94, "Cu_pv and Ge_d at 400 eV": 25.02, "Cu_sv_GW and Ge_sv_GW at 900 eV": 38.64}, "error_in_%": {"Cu and Ge at 400 eV": -42.6, "Cu_pv and Ge_d at 400 eV": -28.0, "Cu_sv_GW and Ge_sv_GW at 900 eV": 11.2}}, {"distance_Å": 1.3, "all_electrons_eV": 20.7, "VASP_eV": {"Cu and Ge at 400 eV": 13.96, "Cu_pv and Ge_d at 400 eV": 17.15, "Cu_sv_GW and Ge_sv_GW at 900 eV": 21.6}, "error_in_%": {"Cu and Ge at 400 eV": -32.5, "Cu_pv and Ge_d at 400 eV": -17.1, "Cu_sv_GW and Ge_sv_GW at 900 eV": 4.4}}, {"distance_Å": 1.4, "all_electrons_eV": 11.88, "VASP_eV": {"Cu and Ge at 400 eV": 9.228, "Cu_pv and Ge_d at 400 eV": 11.2, "Cu_sv_GW and Ge_sv_GW at 900 eV": 11.98}, "error_in_%": {"Cu and Ge at 400 eV": -22.3, "Cu_pv and Ge_d at 400 eV": -5.7, "Cu_sv_GW and Ge_sv_GW at 900 eV": 0.8}}, {"distance_Å": 1.5, "all_electrons_eV": 6.267, "VASP_eV": {"Cu and Ge at 400 eV": 5.402, "Cu_pv and Ge_d at 400 eV": 6.489, "Cu_sv_GW and Ge_sv_GW at 900 eV": 6.261}, "error_in_%": {"Cu and Ge at 400 eV": -13.8, "Cu_pv and Ge_d at 400 eV": 3.5, "Cu_sv_GW and Ge_sv_GW at 900 eV": -0.1}}, {"distance_Å": 1.6, "all_electrons_eV": 2.674, "VASP_eV": {"Cu and Ge at 400 eV": 2.448, "Cu_pv and Ge_d at 400 eV": 2.93, "Cu_sv_GW and Ge_sv_GW at 900 eV": 2.691}}, {"distance_Å": 1.8, "all_electrons_eV": -1.045, "VASP_eV": {"Cu and Ge at 400 eV": -1.066, "Cu_pv and Ge_d at 400 eV": -1.009, "Cu_sv_GW and Ge_sv_GW at 900 eV": -1.037}}, {"distance_Å": 2.0, "all_electrons_eV": -2.399, "VASP_eV": {"Cu and Ge at 400 eV": -2.407, "Cu_pv and Ge_d at 400 eV": -2.402, "Cu_sv_GW and Ge_sv_GW at 900 eV": -2.409}}, {"distance_Å": 2.2, "all_electrons_eV": -2.71, "VASP_eV": {"Cu and Ge at 400 eV": -2.708, "Cu_pv and Ge_d at 400 eV": -2.714, "Cu_sv_GW and Ge_sv_GW at 900 eV": -2.723}}]}, "run_times": ["a free atom's levels in PySCF, in r²SCAN and then Hartree–Fock, to choose its frozen core, 2 runs (1 atoms): 3 s each on 16 vCPUs (AMD EPYC).", "all-electron runs of a free atom in PySCF: a search of its configurations in r²SCAN, and then LDA, PBE0, ωB97M-V, Hartree–Fock, MP2 and CCSD(T), 2 runs (1 atoms): 18 to 24 s each on 16 vCPUs (AMD EPYC).", "all-electron runs of the pair at each distance in PySCF: a search of its configurations in r²SCAN, and then LDA, PBE0, ωB97M-V, Hartree–Fock, MP2 and CCSD(T) (2 atoms): 1,740 s on 32 vCPUs (AMD EPYC).", "a search of the pair's configurations, in all-electron Hartree–Fock in PySCF (2 atoms): 994 s on 16 vCPUs (AMD EPYC).", "all-electron runs of a free atom in PySCF, from each high-spin filling of its s and d orbitals: r²SCAN, LDA, PBE0, ωB97M-V, Hartree–Fock, MP2 and CCSD(T) (1 atoms): 30 s on 16 vCPUs (AMD EPYC).", "all-electron r²SCAN single points without spin in PySCF, of the pair and its atoms (2 atoms): 135 s on 16 vCPUs (Intel Xeon)."]}